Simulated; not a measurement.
{"formula": "Ag2In2Te3S", "space_group": "C2", "property": "surface energy and band edges", "of": {"face": "(2 0 -1)", "terminations": ["Ag, with S at 0.57 Å beneath it as cut", "Te, with In at 0.68 Å beneath it as cut"]}, "method": {"name": "r²SCAN+rVV10 on a slab, with HSE06 for the band edges that are marked so", "program": "dft", "known_error": "In our tests on ten faces, ionisation energies were on average 0.4 eV off in HSE06 and 0.8 in r²SCAN, and up to 1.1 and 1.7 too low (MgO), and seven faces' affinities 0.3 and 0.4 eV off on average, and up to 0.9 and 1.2; the surface energy is untested."}, "notes": ["The cut breaks 6.8 Ag–Te (2.77 to 2.81 Å) and 2.3 In–S (2.52 Å) bonds per nm², for the two new faces together.", "The slab's two sides differ, so its energy and stress are their means, and any pair of numbers is in the order of the terminations.", "The slab is bare and stoichiometric. A learned potential (PET-OMat) chose its cut and starting positions, from which r²SCAN+rVV10 relaxed it, with its middle held. A reconstruction may have been missed.", "The remaining notes are on the crystal's structure and ground state.", "r²SCAN+rVV10 puts Cu's and Ag's filled d levels too high, so such a compound's gap is typically 0.6 to 1.1 eV too narrow, and can close.", "With spin–orbit coupling a gap in r²SCAN+rVV10 is usually too narrow, so it needn't be nearer the real one than the gap without."], "caution": "Some of these results are doubtful; see the notes after them.", "structure": {"cell": {"a": 13.753, "b": 6.366, "c": 6.272, "beta": 116.12}, "sites": [["Ag", "4c", 0.1113, 0, 0.8247], ["In", "4c", 0.1216, 0.4691, 0.3816], ["Te", "2a", 0, 0.735, 0], ["Te", "4c", 0.248, 0.2225, 0.2353], ["S", "2b", 0, 0.2532, 0.5]], "relaxed_in": "r²SCAN+rVV10", "starting_structure": "a calculated one, made by putting other elements into a structure from the Materials Project or the Crystallography Open Database and relaxing it with the learned potential PET-OMat", "slab": {"atoms": 32, "thickness_A": 22.2, "surface_cell": {"a": 6.37, "b": 7.67, "gamma": 114.5}}}, "values": {"mean_surface_energy_J_per_m2": 0.44, "ionisation_energy_eV": [5.44, 5.3], "electron_affinity_eV": [4.83, 4.69], "ionisation_energy_hse06_eV": [5.69, 5.57], "electron_affinity_hse06_eV": [4.63, 4.51], "mean_tensile_surface_stress_averaged_over_directions_N_per_m": 0.0, "outer_atoms_move_out_from_slab_middle_A": [{"Ag": -0.92}, {"Te": -0.08}]}, "ground_state": {"method": "r²SCAN+rVV10", "program": "dft", "energy_above_hull_meV_per_atom": 22, "magnetic_order": "none"}, "notes_on_the_results": {"notes": ["Relaxing moves Ag atoms by up to 1.0 Å, so the values are of a face that has rearranged, and may no longer end as it was cut.", "The values leave out spin–orbit coupling, which takes the crystal's gap from 0.60 to 0.49 eV, and can move both band edges."]}, "run_times": {"this_property": ["The learned potential PET-OMat, first guess at the structure, which DFT may not use (8 atoms): 19 s on 4 vCPUs (Intel Xeon).", "The learned potential PET-OMat, screening and relaxations of candidate slabs, 3 runs (at most 128 atoms): from 40 s (1 face) to 4.5 min (15 faces) on 16 vCPUs, summing to 6.9 min.", "r²SCAN+rVV10 single point, 20 runs: from 18 s (24 atoms, 9 k-points, cell with vacuum) to 1.9 min (64 atoms, 15 k-points, cell with vacuum) on 16 vCPUs (AMD EPYC), summing to 13 min.", "r²SCAN+rVV10 single point, 3 runs (8 atoms): from 30 s (140 k-points) to 39 s (120 k-points) on 4 vCPUs (AMD EPYC), summing to 1.8 min.", "r²SCAN+rVV10 relaxation in a fixed cell, 10 runs (cell with vacuum): from 45 s (24 atoms, 12 k-points, 6 steps) to 3.4 min (64 atoms, 8 k-points, 8 steps) on 16 vCPUs (AMD EPYC), summing to 14 min.", "r²SCAN+rVV10 single point with band energies, 5 runs (cell with vacuum): from 66 s (32 atoms, 20 k-points, bands at 20 k-points) to 3.1 min (64 atoms, 15 k-points, bands at 14 k-points) on 16 vCPUs (AMD EPYC), summing to 7.9 min.", "r²SCAN+rVV10 single point with band energies, 2 runs (8 atoms, bands at 1 k-point): 17 s (60 k-points) and 18 s (75 k-points) on 4 vCPUs (AMD EPYC).", "HSE06 single point with band energies (8 atoms, 60 k-points, bands at 1 k-point): 43 s on 16 vCPUs (AMD EPYC).", "HSE06 single point, 5 runs: from 1.9 min (8 atoms, 60 k-points) to 17 min (24 atoms, 9 k-points, cell with vacuum) on 16 vCPUs (AMD EPYC), summing to 57 min.", "HSE06 single point (48 atoms, 6 k-points, cell with vacuum): 3.3 h on 32 vCPUs (AMD EPYC).", "Together these used 132 vCPU-hours.", "These runs were for 5 cuts of its faces together."]}}